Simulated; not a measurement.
{"film": "amorphous Ga–Zn oxide (Ga:Zn = 1:5)", "defect": "two H in an oxygen vacancy", "method": "Plane-wave PAW DFT in VASP 6.6.1, with the potentials In_d, Ga_d_GW, Zn, O and H, at 450 eV, in a periodic amorphous cell of about 72 metal atoms, made self-consistent at the one k-point (¼, ¼, ¼). Each run begins with a rough one in PBEsol, which in a charged cell gives a BRMIX warning, as it starts from neutral atoms. Every run is a single point at a structure that r²SCAN relaxed in our DFT code, in a cell that a learned potential had quenched. A defect's structure is a minimum from a search about one site. It needn't be the lowest there, nor its charge the stable one. The cell has one defect for about 100 O, and a uniform background cancels any charge. Its O are matched to the perfect film's by the least movement, which also names any vacant site, and a distance from the defect is from the nearest of that site and its H. r²SCAN and LAK are meta-GGAs, and HSE06 is a screened hybrid. A shift is a core electron's binding energy, as XPS sees it, less its element's mean in the perfect cell. An initial-state shift has no hole, and is that of the depth of r²SCAN's 1s level, for the metals too. A shift with the hole comes from the cost in total energy of taking an electron from one atom's O 1s, In 3d, Ga 2p or Zn 2p shell and out of the cell, while the valence electrons relax, without spin, and the atoms and the other core electrons are held. That cost less the 1s level's depth is set against its mean over eight O, or two atoms of that metal, drawn at random from the perfect cell, and the difference is added to the initial-state shift. A defect's cell is aligned with the perfect one on the levels of the half of the atoms that lie furthest from the defect. The atoms described are any hydroxyl's O, the nearest metal to any H on metal and, where electrons are trapped, the nearby metal or pair of metals whose spheres gain most s electrons in r²SCAN. Beside an H, those must also match the metals that hold the electrons in our DFT code. If that leaves no O or no metal, the most changed one is added, which is that within 4 Å whose 1s level the defect moves most, up or down. In, Ga and Zn count as bonded to O within 2.65, 2.35 and 2.5 Å, and to H within 2.45, 2.2 and 2.25, and H to O within 1.3.", "film's_making": "The film is modelled by 7 cubic, periodic and stoichiometric cells of 150 atoms, with no surface and no hydrogen of their own. A learned potential cooled each from a melt, at 30 K/ps from 1,900 to 700 K, at no pressure. Most compositions were cooled more slowly, but those like this one then tend to crystallise. 1 more of this film's cells was dropped for beginning to crystallise. r²SCAN relaxed the cells to zero pressure, though a cube keeps a shear stress of about 1 GPa, and aged them: it put a vacancy (neutral, and +2) or a proton at each O, or a hydride beside each metal atom, relaxed, undid that and relaxed again, and kept any form that was over 0.04 eV lower with no O–O or metal–metal bond. A wider search can still find lower ones. A sputtered or ALD film isn't made so, and its structure may differ.", "known_errors": "An initial-state shift can have the wrong sign beside a defect: in our first 450 or so defects, r²SCAN's hole added 0.4 to 1.0 eV at a hydroxyl, and took 0.3 to 1.0 eV from a metal with trapped electrons, 0.2 ± 0.1 from a hydride's metal and 0.1 ± 0.2 from an O beside a vacancy. Beside a charged defect that was alone, with no free carriers, the shifts would be roughly 0.2 eV higher for each positive charge and lower for each negative one, which can be 100% of them, and that isn't added. The few drawn atoms leave the zero of the shifts with a hole unsure by about 0.04 eV, or 8% of a shift of 0.5 eV. In five defects' cells, a cutoff of 600 eV or four k-points moved r²SCAN's shifts by at most 0.01 eV, or 2% of their mean size. Between gases, such shifts were within about 5% of those of PySCF with all electrons, though each metal had only two or three gases. No larger cell was tried, and no second code has repeated a film.", "lab_check": "Against hydroxyls' measured O 1s shifts in eight crystalline hydroxides and oxyhydroxides, r²SCAN's were 14% (0.16 eV) off on average, mostly too small, which passes our bar of 25%. LAK's and HSE06's were 12% off. In amorphous InGaZnO₄, ZnGa₂O₄ and ZnAl₂O₄, seven separations of O 1s from a metal's line, less the same in that metal's own oxide, were 92% (0.23 eV) off in r²SCAN, which misses that bar, though the sources themselves scatter by 0.1 to 0.3 eV. The shifts of metal–metal bonds in GaSe and InSe had the right sign and were 33% too small, but are too few for a test. No shift at a vacancy or a hydride was checked.", "series": "XPS shifts: pairs of H in oxygen vacancies in amorphous Ga–Zn oxide (Ga:Zn = 1:5)", "cell": {"name": "cell 6, site 100", "atoms_with_no_defect": "Ga12 Zn60 O78", "side_Å": 12.24, "film's_density_g/cm³": 5.27}, "charge": "0", "hydrogen_is": "two H on metals", "metals_about_the_vacant_site_in_the_perfect_film": "GaZn3", "atoms_within_4_Å_of_the_defect_or_described_below,_by_their_numbers_in_this_cell,_xyz_in_Å": "the vacant site: 0.13 -0.20 -0.26; H 149: 0.00 0.00 0.00; H 150: 2.43 0.86 -2.70; Zn 51: 1.91 -0.68 -2.66; Ga 3: -1.45 -0.50 -0.59; Zn 38: 3.40 1.09 -4.05; Zn 22: 0.09 1.33 1.11; Zn 30: 1.47 -1.76 0.54; O 145: 2.46 -0.63 -0.56; O 83: 3.46 3.07 -3.49; O 104: 1.77 1.46 -5.21; O 140: 0.41 -0.46 -3.98; O 116: 4.65 -0.75 -2.75; O 139: -1.43 -1.74 -1.91; O 85: -2.41 0.99 -1.02; Ga 9: 0.18 1.38 -4.28; O 148: -2.45 -1.14 0.84; O 130: 1.89 1.30 1.70; Zn 56: 1.58 3.58 -2.88; O 84: -0.01 2.43 -2.84; O 133: 0.06 -3.01 0.60; Zn 61: 4.08 3.23 -1.65; O 120: -0.45 3.07 0.36; O 121: -1.27 1.38 2.60; O 98: 4.61 1.72 -0.47; Zn 14: 3.85 -1.75 -1.26; O 81: 2.34 -2.53 -2.56; Zn 40: -1.36 2.81 -1.46; Zn 55: 3.39 0.60 0.64; Zn 20: 5.70 0.36 -1.62; O 111: 1.82 -1.41 2.65; O 136: 4.98 0.83 -5.18; Zn 43: -2.35 -0.33 2.65; O 108: 3.12 -1.12 -5.59; O 86: 2.35 4.11 -1.13; Zn 25: -1.81 -2.99 1.00; Zn 29: 1.27 -0.52 -5.97; Ga 6: 1.87 0.35 3.26; Zn 63: -1.32 -1.17 -3.73; Zn 67: 5.05 -1.44 -4.49", "about_this_form": ["A wider search in r²SCAN has since found a lower form at this site and charge.", "The film doesn't go back once this defect is undone, so its changes include a lasting rearrangement."], "atoms": [{"line": "O 1s of atom 116", "is": "the most changed O within 4 Å", "neighbours_(and_how_many_O_each_metal_has)": "Zn at 1.90 Å (4 O), Zn at 1.92 Å (5 O), Zn at 1.96 Å (4 O)", "from_the_defect_Å": 2.74, "in_the_perfect_film": "Zn at 1.95 Å (4 O), Zn at 1.98 Å (5 O), Zn at 1.98 Å (4 O), Zn at 2.06 Å (5 O)", "moved_from_there_Å": 0.4, "initial-state_shift_in_r²SCAN_eV": -0.82, "of_which_the_change_from_the_perfect_film_eV": -0.66, "shift_with_the_hole_eV": {"r²SCAN": -0.91, "LAK": -0.95, "HSE06": -0.99}}, {"line": "Ga 2p of atom 3", "is": "the nearest metal to an H on metal", "neighbours": "O at 1.81, 1.82 and 1.85 Å; H at 1.64 Å; nearest metal Zn at 2.90 Å", "from_the_defect_Å": 1.64, "in_the_perfect_film": "O at 1.81, 1.82, 1.84 and 1.85 Å; nearest metal Zn at 2.85 Å", "moved_from_there_Å": 0.21, "initial-state_shift_in_r²SCAN_eV": 0.12, "of_which_the_change_from_the_perfect_film_eV": 0.69, "shift_with_the_hole_eV": {"r²SCAN": -0.05, "LAK": -0.06, "HSE06": -0.05}}, {"line": "Zn 2p of atom 51", "is": "the nearest metal to an H on metal", "neighbours": "O at 1.90, 2.01 and 2.17 Å; H at 1.63 Å; nearest metal Zn at 2.62 Å", "from_the_defect_Å": 1.63, "in_the_perfect_film": "O at 1.89, 1.96, 2.04 and 2.11 Å; nearest metal Zn at 2.75 Å", "moved_from_there_Å": 0.97, "initial-state_shift_in_r²SCAN_eV": 0.21, "of_which_the_change_from_the_perfect_film_eV": 0.07, "shift_with_the_hole_eV": {"r²SCAN": -0.1, "LAK": -0.12, "HSE06": -0.18}}], "other_atoms_within_4_Å": {"columns": "the atom (and its neighbours), its distance from the defect in Å, its initial-state shift in r²SCAN, and the change in that from the perfect film, in eV", "rows": ["Zn 38 (3 O and 1 H, was 5 O) 1.68 -0.05 0.01", "Zn 22 (3 O and 1 H, was 4 O) 1.74 0.64 0.76", "Zn 30 (4 O, was 5 O) 2.21 0.12 0.29", "O 145 (Zn4) 2.39 -0.28 0.07", "O 83 (Zn4) 2.56 -0.20 -0.31", "O 104 (GaZn3) 2.66 -0.43 -0.48", "O 140 (GaZn3, was GaZn2) 2.74 -0.05 0.17", "O 139 (GaZn2) 2.75 -0.16 0.20", "O 85 (GaZn3) 2.80 -0.32 -0.03", "Ga 9 (4 O) 2.80 -0.20 -0.05", "O 148 (GaZn3) 2.83 0.03 0.14", "O 130 (GaZn2) 2.85 -0.17 0.03", "Zn 56 (4 O) 2.86 -0.31 -0.16", "O 84 (GaZn2) 2.91 -0.26 -0.07", "O 133 (GaZn2) 2.94 -0.38 0.12", "Zn 61 (4 O) 3.07 -0.07 -0.03", "O 120 (Zn4) 3.13 0.42 0.06", "O 121 (GaZn3) 3.21 0.17 0.04", "O 98 (GaZn3) 3.23 0.46 -0.03", "Zn 14 (4 O) 3.30 -0.07 0.25", "O 81 (Zn4) 3.40 -0.74 -0.31", "Zn 40 (5 O) 3.45 -0.57 -0.12", "Zn 55 (4 O) 3.47 -0.37 0.02", "Zn 20 (4 O) 3.48 -0.37 -0.13", "O 111 (GaZn3) 3.51 0.35 -0.14", "O 136 (Zn4) 3.55 -0.48 0.06", "Zn 43 (4 O) 3.56 0.21 0.03", "O 108 (Zn4, was Zn5) 3.57 -0.59 -0.10", "O 86 (Zn4) 3.61 -0.07 -0.18", "Zn 25 (4 O) 3.63 -0.12 0.08", "Zn 29 (5 O, was 4 O) 3.73 -0.27 -0.31", "Ga 6 (4 O) 3.77 -0.13 -0.05", "Zn 63 (4 O) 3.89 -0.24 0.07", "Zn 67 (5 O) 3.92 -0.18 -0.23"]}, "initial-state_shifts_in_r²SCAN_of_the_cell's_77_O": {"mean_change_from_the_perfect_film_of_the_19_within_4_Å_eV": -0.07, "greatest_eV": {"here": 0.98, "at_the_same_sites_in_the_perfect_film": 0.97}, "number_over_+0.8_eV": {"here": 1, "at_the_same_sites_in_the_perfect_film": 1}}, "mean_seconds_for_one_hole_on_16_vCPUs,_with_the_last_two_starting_from_r²SCAN's_orbitals": {"the start in PBEsol": 147, "r²SCAN": 194, "LAK": 230, "HSE06": 1842}, "run_times": ["r²SCAN ground state, with core levels and field gradients, in VASP, 2 runs (150 to 151 atoms): 284 to 452 s each on 16 vCPUs (AMD EPYC, Intel Xeon).", "single points with a core hole in r²SCAN, then LAK, then HSE06, in VASP, 3 runs (151 atoms): 2,026 to 3,079 s each on 16 vCPUs (AMD EPYC, Intel Xeon).", "LAK ground state, with core levels and field gradients, in VASP (151 atoms): 477 s on 16 vCPUs (AMD EPYC).", "HSE06 ground state, with core levels and field gradients, in VASP (151 atoms): 2,449 s on 16 vCPUs (AMD EPYC)."]}